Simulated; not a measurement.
{"formula": "Ni2CoSbO6", "space_group": "P1", "property": "electric field gradients and quadrupole couplings", "method": {"name": "r²SCAN+U (U = 2.4 eV on Ni and 2.3 eV on Co)", "program": "our DFT code", "known_error": "In our tests on 74 crystals, none a known magnet or with a U, 83 quadrupole couplings lay typically 10% from the measured ones, but small ones can be far off, and in four salts with nearly degenerate d orbitals Fe's Mössbauer splittings were mostly 1.6 to 3 times too large."}, "notes": ["The gradients are for atoms at rest. Vzz is the tensor's principal value of largest size. A coupling is the size of eQVzz/h, for the isotope's tabulated quadrupole moment Q (Stone, IAEA, INDC(NDS)-0833, 2021). A site's number counts its element's sites in the structure's order.", "Spin–orbit coupling is left out, which can move the gradients at and beside Sb. In our tests it moved some heavy elements' by next to nothing, and Bi's in Bi₂Se₃ by over half.", "The gradients are those of the magnetic state, whose order, uneven filling of the orbitals or slight distortion can give a site a gradient or an asymmetry that the structure's symmetry forbids. Where it makes a site's atoms differ, the largest is given. An NQR line leaves out the hyperfine field of that order, which would split it.", "The remaining notes are on the crystal's structure and ground state.", "In our tests on oxides, the gap in r²SCAN with a U missed measured ones by 0.5 eV on average, and was about as often too wide as too narrow.", "r²SCAN+U can choose the wrong magnetic order, or give one to a crystal that really has none."], "caution": "Some of these results are doubtful; see the notes after them.", "values": {"sites": {"Ni1": {"Vzz_1e21_V_per_m2": 1.24, "asymmetry": 0.34, "isotope": "61Ni", "quadrupole_coupling_size_MHz": 4.84, "highest_NQR_line_MHz": 2.47}, "Ni2": {"Vzz_1e21_V_per_m2": 1.45, "asymmetry": 0.79, "isotope": "61Ni", "quadrupole_coupling_size_MHz": 5.68, "highest_NQR_line_MHz": 3.12}, "Co": {"Vzz_1e21_V_per_m2": 17.1, "asymmetry": 0.03, "isotope": "59Co", "quadrupole_coupling_size_MHz": 174, "highest_NQR_line_MHz": 37.2}, "Sb": {"Vzz_1e21_V_per_m2": 5.91, "asymmetry": 0.24, "Vzz_axis": "towards a neighbouring O", "isotope": "121Sb", "quadrupole_coupling_size_MHz": 77.6, "highest_NQR_line_MHz": 23.0}, "O1": {"Vzz_1e21_V_per_m2": -6.17, "asymmetry": 1.0, "isotope": "17O", "quadrupole_coupling_size_MHz": 3.82, "highest_NQR_line_MHz": 1.01}, "O2": {"Vzz_1e21_V_per_m2": 8.52, "asymmetry": 0.49, "isotope": "17O", "quadrupole_coupling_size_MHz": 5.27, "highest_NQR_line_MHz": 1.52}, "O3": {"Vzz_1e21_V_per_m2": 7.97, "asymmetry": 0.48, "isotope": "17O", "quadrupole_coupling_size_MHz": 4.94, "highest_NQR_line_MHz": 1.42}, "O4": {"Vzz_1e21_V_per_m2": 6.6, "asymmetry": 0.68, "isotope": "17O", "quadrupole_coupling_size_MHz": 4.08, "highest_NQR_line_MHz": 1.14}, "O5": {"Vzz_1e21_V_per_m2": -5.47, "asymmetry": 0.96, "isotope": "17O", "quadrupole_coupling_size_MHz": 3.39, "highest_NQR_line_MHz": 0.902}, "O6": {"Vzz_1e21_V_per_m2": 8.25, "asymmetry": 0.57, "isotope": "17O", "quadrupole_coupling_size_MHz": 5.11, "highest_NQR_line_MHz": 1.45}}}, "structure": {"cell": {"a": 5.073, "b": 5.128, "c": 5.429, "alpha": 90.69, "beta": 117.16, "gamma": 119.72}, "sites": [["Ni", "1a", 0, 0, 0], ["Ni", "1a", 0.0108, 0.5026, 0.5168], ["Co", "1a", 0.5968, 0.7965, 0.3873], ["Sb", "1a", 0.6035, 0.2996, 0.9046], ["O", "1a", 0.1001, 0.4092, 0.1929], ["O", "1a", 0.1164, 0.1996, 0.7015], ["O", "1a", 0.5022, 0.9138, 0.6949], ["O", "1a", 0.5001, 0.0958, 0.1958], ["O", "1a", 0.7793, 0.699, 0.1957], ["O", "1a", 0.7861, 0.5869, 0.7043]], "relaxed_in": "r²SCAN+U (U = 2.4 eV on Ni and 2.3 eV on Co)", "starting_structure": "a calculated one from the Alexandria database"}, "ground_state": {"method": "r²SCAN+U", "program": "our DFT code", "energy_above_hull_meV_per_atom": 65, "magnetic_order": "antiferromagnetic", "kind_of_order_is_decided_in_this_method": false}, "notes_on_the_results": {"notes": ["By Löwdin's projections, Sb's p orbital along the axis of Vzz holds 0.60 electrons, and the two across it 0.60 each on average. These counts move charge from anions to cations, so they compare only between sites with like neighbours, and to about 0.03 electron. In our tests an imbalance of under 0.2 electron followed the gradient poorly.", "The gradient at Ni1 and Ni2 is less sure than the known error says. In our repeats of gradients over 0.3 × 10²¹ V/m² that passed our other checks, our DFT code's and VASP's sizes differed by over a quarter at 17 of 48 sites of Ni and 12 of 44 of Ir, against 4% of all others.", "Where the asymmetry is near 1, Vzz's sign and axis say little.", "The remaining notes are on the crystal's structure and ground state.", "The electrons with a U may settle in several states, and this is the lowest that a search found in this cell."]}, "run_times": {"this_property": ["Our DFT code, r²SCAN+U single point with electric field gradients (20 atoms, 192 k-points, spin-polarised): 98 s on 16 vCPUs (AMD EPYC).", "Our DFT code, r²SCAN+U single point (20 atoms, 192 k-points, spin-polarised): 1.7 min on 16 vCPUs (AMD EPYC).", "Together these used 53 vCPU-minutes."]}}